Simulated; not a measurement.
{"formula": "Y6IrSe3S2", "space_group": "C2/m", "property": "orbital make-up of the electronic states", "method": {"name": "r²SCAN, with Löwdin's projections of the states", "program": "our DFT code", "known_error": "In our tests on 61 crystals, our DFT code and VASP agreed within 0.05 eV on a centre and 1 point on a share nine times in ten, but another choice of orbitals often changes a share by 10 to 60% of itself, and typically moves a centre by 0.1 eV, or by 0.3 for an early metal's d and 0.7 for a metal's p."}, "notes": ["Our DFT code projects the states on free atoms' orbitals, made orthogonal by Löwdin's method, and our own script averages over energy, so counts and shares are approximate.", "A shell's centre is the mean energy of the middle 80% of its filled states, over all its element's atoms, and its marks are the means around their 10% and 90% points. Its count includes its share of the bonds, so a formally empty shell has one too.", "Energies are from the Fermi level, and states are counted down to −12 eV, or −17 for Y 4d, Se 4p and S 3p. A shell may have gaps between its marks, so its centre is a mean and needn't be a level. Weight in a distant band can pull a mark far out, and the centre too.", "Densities of states are of both spins, and are converged to about 5%, except beside narrow peaks and in dips. Those at the Fermi level are averaged over about 0.1 eV, so beside a steep edge they take in its tail.", "The rest of the states lies in shells that aren't named, such as most elements' outer s, or in no orbital, as between the atoms. Most metals' empty p shells aren't projected on, so their neighbours' counts and shares take in part of that weight.", "The d shell of Y is wide enough to take in part of the neighbours' states, so its weight in the filled states and at the Fermi level can be too high.", "These states are calculated without spin–orbit coupling, which would split Ir 5d and Se 4p."], "structure": {"cell": {"a": 17.768, "b": 3.979, "c": 8.154, "beta": 103.82}, "sites": [["Y", "4i", 0.1608, 0, 0.0907], ["Y", "4i", 0.1694, 0, 0.5712], ["Y", "4i", 0.4978, 0, 0.7706], ["Ir", "2a", 0, 0, 0], ["Se", "2c", 0, 0, 0.5], ["Se", "4i", 0.3293, 0, 0.1707], ["S", "4i", 0.3303, 0, 0.6623]], "relaxed_in": "r²SCAN", "starting_structure": "a calculated one from the Alexandria database"}, "values": {"filled_shells": {"Y 4d": {"electrons_per_atom": 2.1, "centre_eV": null, "lower_mark_eV": null, "upper_mark_eV": -0.3}, "Ir 5d": {"electrons_per_atom": 8.1, "centre_eV": -2.72, "lower_mark_eV": -3.5, "upper_mark_eV": -2.3}, "Se 4p": {"electrons_per_atom": 4.7, "centre_eV": -4.72, "lower_mark_eV": -5.9, "upper_mark_eV": -3.5}, "S 3p": {"electrons_per_atom": 4.7, "centre_eV": -5.41, "lower_mark_eV": -6.3, "upper_mark_eV": -4.3}}, "states_at_the_fermi_level_per_eV_per_atom": 0.4, "mean_states_per_eV_per_atom_in_ranges_from_the_fermi_level": {"−1.5 to 0 eV": 0.28, "−0.3 to 0 eV": 0.43, "0 to 0.3 eV": 0.45, "0 to 1.5 eV": 0.51}, "shares_at_the_fermi_level_percent": {"Y 4d": 76, "Se 4p": 5, "Ir 5d": 3, "S 3p": 2, "the rest": 14}, "states_at_the_fermi_level_per_eV_per_atom_of_its_element": {"Y 4d": 0.61, "Ir 5d": 0.16, "Se 4p": 0.079, "S 3p": 0.048}}, "ground_state": {"method": "r²SCAN", "program": "our DFT code", "energy_above_hull_meV_per_atom": 18, "magnetic_order": "none"}, "notes_on_the_results": {"notes": ["Part of Y 4d lies far down, among the s bands, which pull its lower mark down to −9.6 eV, and can pull its centre too, which comes out at −3.48 eV, so neither is given as a value.", "Within 1.5 eV of the Fermi level the density of states, per eV and atom and averaged over about 0.1 eV, is highest (0.66) at the upper end of that range. Unaveraged, it is under 0.002, as in a gap or a very light band, from about −1.73 to −1.48 eV."]}, "run_times": {"this_property": ["Our DFT code, r²SCAN single point with density of states (12 atoms, 405 k-points, 2,601-point k-mesh for the density of states): 98 s on 16 vCPUs (AMD EPYC)."]}}